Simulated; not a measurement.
{"formula": "Ca3GdTi4O12", "space_group": "Pm", "property": "band gap", "method": {"name": "HSE06, without phonons or spin–orbit coupling", "program": "dft", "known_error": "In our tests HSE06 and r²SCAN disagreed on which magnets are half-metals, as on Co₂MnSi and Co₂FeSi, and we have no test of one spin's gap against measurement."}, "notes": ["HSE06 exaggerates a metal's splitting of the spins, and can make a half-metal of one that really has no such gap, or no moments.", "The calculation keeps the crystal's symmetry, so it could miss a gap that needs orbitals or charges to order, or atoms to pair.", "The remaining notes are on the crystal's structure and ground state.", "r²SCAN+U can choose the wrong magnetic order, or give one to a crystal that really has none."], "caution": "The crystal's structure or ground state is in some doubt; see the notes after the results.", "values": {"band_gap_eV": 0.0, "gap_of_one_spin_eV": 4.55, "sizes_of_the_largest_moments_within_atomic_spheres_μB": {"Gd": 6.87, "Ti": 0.19}}, "structure": {"cell": {"a": 5.375, "b": 7.664, "c": 5.49, "beta": 90.16}, "sites": [["Ca", "1a", 0, 0, 0], ["Ca", "1a", 0.4816, 0, 0.4982], ["Ca", "1b", 0.5027, 0.5, 0.5914], ["Gd", "1b", 0.9817, 0.5, 0.0986], ["Ti", "2c", 0.4898, 0.2473, 0.0436], ["Ti", "2c", 0.9936, 0.2475, 0.5473], ["O", "1a", 0.5706, 0, 0.068], ["O", "1a", 0.9098, 0, 0.5661], ["O", "1b", 0.0741, 0.5, 0.522], ["O", "1b", 0.4035, 0.5, 0.0214], ["O", "2c", 0.1952, 0.2122, 0.2492], ["O", "2c", 0.2875, 0.2072, 0.7508], ["O", "2c", 0.703, 0.2977, 0.3318], ["O", "2c", 0.7897, 0.296, 0.8403]], "relaxed_in": "r²SCAN+U (U = 1.4 eV on Ti)", "starting_structure": "a guess, made by putting other elements into another crystal's structure, and relaxing or resizing it with learned potentials"}, "ground_state": {"method": "r²SCAN+U", "program": "dft", "energy_above_hull_meV_per_atom": 0, "band_gap_eV": 0.0, "magnetic_order": "ferromagnetic"}, "notes_on_the_results": {"notes": ["It is a half-metal in HSE06: the majority spin has a gap of 4.55 eV, with the Fermi level about 4.4 eV above the gap's lower edge.", "In r²SCAN+U it is a half-metal too.", "The remaining notes are on the crystal's structure and ground state.", "The ground state's Fermi level lies about 0.6 eV above a gap of about 2.8 eV, with 1 electron between them for every 20 atoms.", "The crystal comes out as a metal with its U, which suits insulators: a U favours moments, and an order of charges or orbitals that would open a gap can be missed."]}, "run_times": {"this_property": ["HSE06 single point with band energies, 2 runs (20 atoms, 64 k-points, bands at 1 k-point, spin-polarised): 1.9 to 3.2 min each on 16 vCPUs (Intel Xeon).", "PBEsol+U single point, 2 runs (20 atoms, 12 k-points, spin-polarised): 32 to 37 s each on 4 vCPUs (Intel Xeon).", "PBEsol+U search for the lowest filling of the orbitals (20 atoms, 12 k-points, spin-polarised, light settings): 9.1 min on 4 vCPUs (Intel Xeon).", "Together these used 2.0 vCPU-hours."]}}